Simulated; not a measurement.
{"formula": "NaNdTiO4", "space_group": "P4/nmm", "property": "Bader charges", "method": {"name": "r²SCAN, with Bader's analysis of the density", "program": "our DFT code", "known_error": "In our tests on ten compounds of lanthanides with 4f in the core, our DFT code's charge on the lanthanide was 0.03 to 0.08 e higher than VASP's, and no other element's differed by more."}, "notes": ["Sites are numbered by element in the order of the structure's list, and are given only where an element's atoms differ by 0.05 e or more.", "A Bader charge is not an oxidation state: in a salt it's usually smaller, and in an alloy it also counts how the atoms share the space.", "Our own script averages the atoms' charges, and gives any maximum of the density on a bond between two like atoms of a non-metal or metalloid to those atoms.", "The remaining notes are on the crystal's structure and ground state.", "Nd is calculated as trivalent, with its 4f electrons held in the core, so their moment and levels are left out. Its PAW file is pslibrary's, regenerated with an added f projector that was set by agreement with VASP.", "The gap in r²SCAN is usually too narrow, but the 4f levels that are left out, above all Pr's and Tb's, can really lie inside a wide gap, and make the real one narrower still."], "values": {"mean_charges_e": {"Na": 0.89, "Nd": 2.18, "Ti": 2.27, "O": -1.34}, "charges_of_unlike_sites_e": {"O1": -1.45, "O2": -1.26, "O3": -1.32}, "mean_basin_volumes_Å3": {"Na": 9.0, "Nd": 15.8, "Ti": 7.0, "O": 14.6}}, "structure": {"origin_choice": 2, "cell": {"a": 3.722, "c": 13.024}, "sites": [["Na", "2c", 0.25, 0.25, 0.0825], ["Nd", "2c", 0.25, 0.25, 0.3912], ["Ti", "2c", 0.25, 0.25, 0.773], ["O", "2c", 0.25, 0.25, 0.5704], ["O", "2c", 0.25, 0.25, 0.9071], ["O", "4f", 0.75, 0.25, 0.2645]], "relaxed_in": "r²SCAN", "starting_structure": "a calculated one from the Materials Project"}, "ground_state": {"method": "r²SCAN", "program": "our DFT code", "energy_above_hull_meV_per_atom": 0, "magnetic_order_without_4f_moments": "none"}, "run_times": {"this_property": ["Our DFT code, r²SCAN single point with Bader charges (14 atoms, 196 k-points): 18 s on 4 vCPUs (AMD EPYC)."]}}